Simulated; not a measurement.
{"formula": "C2H8CdCl2N4S2", "space_group": "Pmn2_1", "property": "effective masses", "method": {"name": "r²SCAN+rVV10 without spin–orbit coupling or phonons, as the bare bands' conductivity masses, averaged over each edge's carriers at 300 K", "program": "The DFT code and BoltzTraP2 26.3.1", "known_error": "We have no test on crystals of molecules, whose masses depend strongly on the functional, and whose real carriers often hop as small polarons."}, "notes": ["A carrier's mass is the harmonic mean over directions.", "The distance to the next band is the least at one k-point, among the states within 0.1 eV of the edge.", "Coordinates of k are in the reciprocal axes of the conventional cell.", "The remaining notes are on the crystal's structure and ground state.", "In a crystal of molecules, the gap in r²SCAN+rVV10 was typically 35 to 45% narrower than by G₀W₀ in our tests."], "structure": {"cell": {"a": 13.219, "b": 5.758, "c": 6.183}, "sites": [["Cd", "2a", 0, 0.2391, -0.0136], ["C", "4b", 0.2382, 0.8385, 0.4241], ["N", "4b", 0.1412, 0.7806, 0.4353], ["N", "4b", 0.2374, 0.9387, 0.9324], ["H", "4b", 0.0879, 0.907, 0.4421], ["H", "4b", 0.1192, 0.6125, 0.4331], ["H", "4b", 0.1644, 0.8854, 0.922], ["H", "4b", 0.209, 0.1838, 0.4579], ["S", "4b", 0.1745, 0.3809, 0.8924], ["Cl", "2a", 0, 0.2654, 0.4057], ["Cl", "2a", 0, 0.8016, 0.9268]], "relaxed_in": "r²SCAN+rVV10", "starting_structure": "a measured one from the Crystallography Open Database"}, "values": {"electron_mass_mₑ": 1.1, "electron_masses_by_direction_mₑ": {"along a": 0.78, "along b": 0.92, "along c": 3.0}, "electron_density_of_states_mass_mₑ": 1.2, "effective_density_of_conduction_states_at_300_K_per_cm3": 3.5e+19, "conduction_bottom_at": "Γ", "distance_to_the_next_conduction_band_eV": 0.19, "hole_mass_mₑ": 2.7, "hole_masses_by_direction_mₑ": {"along c": 1.5, "along b": 4.3, "along a": 5.3}, "hole_density_of_states_mass_mₑ": 2.8, "effective_density_of_valence_states_at_300_K_per_cm3": 1.2e+20, "valence_top_at": "zone-boundary point k = (0, 0.5, 0)", "distance_to_the_next_valence_band_eV": 0.0}, "ground_state": {"method": "r²SCAN+rVV10", "program": "dft", "energy_above_hull_meV_per_atom": 72, "magnetic_order": "none"}, "notes_on_the_results": {"notes": ["The remaining notes are on the crystal's structure and ground state.", "Its volume ends 6% smaller than in the measured structure from which it began. The calculation leaves out thermal and zero-point expansion."]}, "run_times": {"this_property": ["r²SCAN+rVV10 single point with band energies, 5 runs (38 atoms, 24 k-points): from 20 s (bands at 33 k-points) to 2.4 min (bands at 320 k-points) on 16 vCPUs, summing to 6.1 min.", "BoltzTraP2, band interpolation and Boltzmann transport (38 atoms, 6 bands, 433 irreducible k-points): 3 s on 4 vCPUs (AMD EPYC).", "Together these used 98 vCPU-minutes."]}}